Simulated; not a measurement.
{"formula": "Sr3Ga3N5", "space_group": "P-1", "property": "phonon spectrum", "method": {"name": "harmonic phonons by finite displacements in r²SCAN", "program": "The DFT code for the forces and phonopy 4.13 for the interpolation, with our own scripts for the force constants and sums", "known_error": "In our tests of r²SCAN on insulators without moments, the highest optical frequency at Γ, without any longitudinal shift, was typically 1.3% from the measured one (91 crystals) and the entropy at 298 K 1.2% (62), with nine in ten within about 6 and 4%, but one soft polar mode was 30% too low."}, "notes": ["The force constants are from frozen waves at 8 distinct wavevectors, on a superlattice that is at least 11 Å across.", "The LO–TO splitting is from Born charges and ε∞ found by perturbation theory with r²SCAN.", "The optical frequencies at Γ are without the shift of the longitudinal modes.", "The sums over the modes are given whether or not the crystal survives to each temperature, and leave out anharmonicity and thermal expansion.", "An instability between the calculated wavevectors could be missed, as could a weak one to a uniform strain.", "The Debye temperature is that of a Debye spectrum with the same mean frequency, and can lie far from the usual one, which rests on the sound waves.", "The dispersion's lines are in the reciprocal axes of the conventional cell, and run from Γ up to the wave that doubles the primitive cell. A point with * is interpolated, which is least sure for the lowest branches, and can make a real mode imaginary. At ζ = 0 the longitudinal modes have their shift for that direction.", "Wavevectors q are in the reciprocal axes of the conventional cell.", "The remaining notes are on the crystal's structure and ground state.", "The gap in r²SCAN is typically 20 to 30% too narrow, by our tests."], "structure": {"cell": {"a": 5.932, "b": 7.212, "c": 8.684, "alpha": 108.36, "beta": 103.6, "gamma": 95.27}, "sites": [["Sr", "2i", 0.1564, 0.1548, 0.2025], ["Sr", "2i", 0.1682, 0.3623, 0.8733], ["Sr", "2i", 0.3184, 0.911, 0.6087], ["Ga", "2i", 0.2088, 0.455, 0.5686], ["Ga", "2i", 0.3776, 0.6212, 0.2845], ["Ga", "2i", 0.4088, 0.8159, 0.973], ["N", "2i", 0.1139, 0.5525, 0.3816], ["N", "2i", 0.2459, 0.723, 0.11], ["N", "2i", 0.2658, 0.0267, 0.9061], ["N", "2i", 0.3389, 0.2131, 0.5272], ["N", "2i", 0.4553, 0.6095, 0.7771]], "relaxed_in": "r²SCAN", "starting_structure": "a measured one from the Crystallography Open Database"}, "values": {"has_imaginary_modes": false, "highest_frequency_cm-1": 717, "optical_frequencies_at_gamma_cm-1": [71, 75, 91, 97, 102, 107, 113, 119, 122, 125, 126, 129, 141, 152, 155, 159, 160, 165, 169, 173, 182, 196, 196, 203, 206, 208, 220, 222, 225, 245, 263, 264, 275, 289, 294, 301, 312, 316, 322, 350, 355, 364, 406, 432, 439, 451, 457, 470, 471, 505, 508, 513, 535, 542, 551, 577, 583, 600, 626, 671, 687, 693, 715], "highest_longitudinal_frequency_at_gamma_cm-1": 716, "frequencies_at_zone_boundary_cm-1": {"q = (1/2, 0, 0)": [45, 59, 65, 75, 80, 92, 94, 99, 104, 110, 111, 120, 134, 138, 139, 140, 150, 154, 158, 160, 164, 167, 170, 184, 185, 193, 194, 201, 205, 224, 225, 237, 239, 253, 266, 269, 272, 295, 304, 304, 321, 325, 352, 358, 375, 429, 434, 448, 460, 463, 474, 501, 503, 512, 524, 538, 563, 569, 587, 601, 609, 621, 668, 687, 693, 713], "q = (1/2, 1/2, 0)": [47, 58, 66, 82, 87, 90, 91, 105, 107, 113, 121, 122, 129, 133, 140, 142, 143, 157, 159, 165, 170, 173, 177, 188, 189, 193, 202, 202, 206, 211, 214, 228, 241, 248, 254, 277, 285, 293, 302, 308, 324, 325, 352, 366, 371, 427, 430, 440, 448, 460, 484, 485, 501, 507, 529, 549, 554, 569, 582, 591, 617, 637, 667, 690, 703, 706], "q = (1/2, 1/2, 1/2)": [49, 57, 67, 84, 88, 93, 98, 105, 109, 110, 117, 124, 127, 135, 136, 144, 150, 152, 161, 164, 170, 177, 178, 184, 187, 188, 200, 201, 206, 208, 224, 229, 238, 253, 254, 270, 281, 295, 301, 305, 318, 334, 342, 354, 392, 420, 427, 447, 450, 467, 483, 490, 504, 511, 526, 526, 559, 562, 568, 602, 614, 641, 675, 689, 699, 707], "q = (0, 0, 1/2)": [51, 54, 63, 65, 69, 86, 93, 102, 109, 112, 117, 120, 123, 130, 142, 143, 143, 150, 152, 158, 160, 169, 175, 178, 195, 201, 206, 206, 208, 214, 230, 238, 250, 258, 260, 269, 290, 290, 304, 316, 320, 339, 342, 364, 376, 428, 439, 447, 447, 462, 472, 476, 500, 510, 525, 541, 542, 565, 585, 602, 616, 641, 662, 692, 713, 714], "q = (0, 1/2, 1/2)": [52, 61, 61, 77, 81, 93, 94, 98, 106, 113, 116, 122, 132, 134, 140, 141, 147, 153, 154, 164, 169, 172, 180, 181, 192, 194, 198, 200, 210, 214, 218, 231, 250, 257, 267, 274, 288, 302, 307, 307, 316, 338, 348, 357, 368, 413, 428, 433, 456, 462, 469, 471, 499, 507, 508, 538, 550, 567, 589, 604, 614, 646, 671, 698, 707, 715], "q = (0, 1/2, 0)": [55, 56, 75, 80, 82, 86, 95, 105, 108, 119, 120, 124, 129, 129, 140, 146, 147, 148, 154, 161, 164, 167, 175, 189, 193, 194, 197, 206, 208, 212, 224, 224, 243, 265, 267, 272, 297, 302, 307, 312, 315, 324, 351, 362, 379, 414, 420, 442, 453, 461, 461, 475, 506, 508, 534, 538, 540, 552, 588, 612, 627, 628, 669, 689, 709, 715], "q = (1/2, 0, 1/2)": [59, 63, 75, 87, 88, 94, 102, 102, 107, 108, 111, 122, 125, 126, 135, 140, 147, 158, 158, 163, 169, 170, 173, 186, 186, 190, 193, 200, 206, 208, 214, 230, 245, 256, 264, 267, 273, 297, 298, 312, 316, 347, 356, 358, 384, 416, 438, 441, 460, 461, 488, 492, 502, 513, 516, 546, 546, 569, 578, 594, 608, 646, 670, 685, 696, 710]}, "dispersion_cm-1": {"(ζ, 0, 0)": {"ζ = 0": [0, 0, 0, 75, 77, 91, 97, 102, 108, 113, 119, 122, 125, 126, 133, 141, 154, 155, 159, 160, 165, 169, 173, 182, 196, 197, 203, 206, 209, 220, 222, 233, 246, 263, 264, 275, 289, 294, 301, 312, 322, 331, 350, 355, 364, 408, 439, 450, 457, 469, 471, 504, 505, 508, 535, 541, 550, 577, 577, 600, 614, 626, 671, 687, 693, 715], "ζ = 1/4*": [38, 40, 67, 69, 85, 89, 91, 97, 109, 110, 115, 117, 125, 131, 137, 140, 145, 155, 156, 165, 167, 172, 174, 177, 192, 196, 198, 205, 215, 222, 227, 230, 238, 261, 264, 269, 279, 294, 310, 312, 313, 331, 351, 361, 365, 417, 435, 452, 460, 462, 469, 503, 511, 513, 525, 538, 555, 573, 586, 599, 612, 624, 669, 688, 693, 714], "ζ = 1/2": [45, 59, 65, 75, 80, 92, 94, 99, 104, 110, 111, 120, 134, 138, 139, 140, 150, 154, 158, 160, 164, 167, 170, 184, 185, 193, 194, 201, 205, 224, 225, 237, 239, 253, 266, 269, 272, 295, 304, 304, 321, 325, 352, 358, 375, 429, 434, 448, 460, 463, 474, 501, 503, 512, 524, 538, 563, 569, 587, 601, 609, 621, 668, 687, 693, 713]}, "(0, ζ, 0)": {"ζ = 0": [0, 0, 0, 71, 75, 97, 97, 102, 107, 113, 120, 122, 126, 127, 132, 141, 152, 155, 159, 160, 165, 173, 180, 182, 196, 197, 203, 206, 217, 221, 222, 229, 246, 264, 269, 275, 289, 294, 301, 312, 322, 326, 355, 364, 378, 410, 432, 439, 451, 457, 471, 474, 508, 513, 535, 542, 550, 559, 577, 600, 626, 632, 671, 687, 707, 715], "ζ = 1/4*": [31, 43, 65, 68, 76, 93, 101, 102, 105, 115, 119, 123, 125, 128, 137, 139, 147, 153, 159, 163, 165, 170, 181, 188, 193, 196, 205, 206, 210, 214, 221, 228, 245, 262, 270, 274, 292, 295, 308, 312, 320, 325, 353, 363, 379, 412, 425, 442, 449, 459, 466, 477, 507, 512, 534, 540, 543, 553, 586, 605, 626, 631, 670, 688, 708, 715], "ζ = 1/2": [55, 56, 75, 80, 82, 86, 95, 105, 108, 119, 120, 124, 129, 129, 140, 146, 147, 148, 154, 161, 164, 167, 175, 189, 193, 194, 197, 206, 208, 212, 224, 224, 243, 265, 267, 272, 297, 302, 307, 312, 315, 324, 351, 362, 379, 414, 420, 442, 453, 461, 461, 475, 506, 508, 534, 538, 540, 552, 588, 612, 627, 628, 669, 689, 709, 715]}, "(0, 0, ζ)": {"ζ = 0": [0, 0, 0, 72, 75, 91, 97, 102, 108, 113, 119, 122, 126, 127, 130, 141, 152, 155, 159, 165, 166, 173, 178, 182, 196, 196, 203, 206, 211, 220, 222, 228, 247, 264, 268, 275, 289, 294, 301, 312, 320, 322, 355, 363, 364, 430, 439, 439, 454, 457, 471, 480, 506, 508, 524, 535, 547, 577, 582, 600, 615, 626, 671, 692, 711, 715], "ζ = 1/4*": [28, 35, 59, 69, 70, 84, 93, 101, 105, 110, 116, 120, 128, 132, 139, 141, 149, 152, 156, 164, 169, 170, 178, 181, 191, 193, 204, 205, 210, 214, 230, 236, 248, 261, 266, 270, 288, 292, 305, 313, 321, 330, 348, 363, 371, 429, 439, 443, 450, 461, 471, 478, 503, 510, 524, 536, 545, 571, 583, 602, 616, 633, 667, 693, 712, 715], "ζ = 1/2": [51, 54, 63, 65, 69, 86, 93, 102, 109, 112, 117, 120, 123, 130, 142, 143, 143, 150, 152, 158, 160, 169, 175, 178, 195, 201, 206, 206, 208, 214, 230, 238, 250, 258, 260, 269, 290, 290, 304, 316, 320, 339, 342, 364, 376, 428, 439, 447, 447, 462, 472, 476, 500, 510, 525, 541, 542, 565, 585, 602, 616, 641, 662, 692, 713, 714]}}, "density_of_states": {"bin_width_cm-1": 40, "percent_of_modes": [0, 6, 11, 13, 11, 8, 6, 7, 4, 2, 3, 6, 5, 4, 4, 3, 2, 5]}, "mean_frequency_cm-1": 305, "mean_frequency_by_element_cm-1": {"Sr": 135, "Ga": 227, "N": 454}, "debye_temperature_of_the_mean_frequency_K": 585, "widest_gap_cm-1": 15, "branch_groups": [{"branches": 45, "range_cm-1": [0, 392], "kinetic_energy_percent": {"Sr": 40, "Ga": 36, "N": 24}}, {"branches": 17, "range_cm-1": [406, 647], "kinetic_energy_percent": {"N": 91}}, {"branches": 1, "range_cm-1": [662, 675], "kinetic_energy_percent": {"N": 95}}, {"branches": 3, "range_cm-1": [685, 717], "kinetic_energy_percent": {"N": 96}}], "zero_point_energy_meV_per_atom": 56.7, "vibrational_free_energy_meV_per_atom": {"50 K": 56, "100 K": 54, "200 K": 42, "298 K": 22, "600 K": -78, "1000 K": -267}, "vibrational_entropy_J_per_K_mol_atoms": {"50 K": 1.9, "100 K": 6.7, "200 K": 16.1, "298 K": 23.5, "600 K": 39.0, "1000 K": 51.3}, "isochoric_heat_capacity_J_per_K_mol_atoms": {"50 K": 4.2, "100 K": 10.0, "200 K": 16.9, "298 K": 20.2, "600 K": 23.5, "1000 K": 24.4}, "isochoric_specific_heat_at_298_K_J_per_g_K": 0.411, "mean_on_site_force_constant_N_per_m": {"Sr": 113, "Ga": 267, "N": 191}, "rms_displacement_along_one_axis_at_298_K_Å": {"Sr": 0.092, "Ga": 0.071, "N": 0.087}, "rms_displacement_along_one_axis_at_0_K_Å": {"Sr": 0.042, "Ga": 0.037, "N": 0.058}, "rms_displacement_by_axis_at_298_K_Å": {"Sr": {"a": 0.093, "b": 0.094, "c": 0.084}, "Ga": {"a": 0.07, "b": 0.072, "c": 0.07}, "N": {"a": 0.083, "b": 0.089, "c": 0.085}}}, "ground_state": {"method": "r²SCAN", "program": "dft", "energy_above_hull_meV_per_atom": 0, "magnetic_order": "none"}, "notes_on_the_results": {"notes": ["The zone's boundary is listed only where a wave doubles the cell. The softest mode there has 80% of its kinetic energy on Sr and 12% on Ga. Sr moves furthest."]}, "run_times": {"this_property": ["r²SCAN single point, 298 runs: from 16 s (22 atoms, 96 k-points) to 45 s (44 atoms, 48 k-points) on 16 vCPUs (AMD EPYC), summing to 2.7 h.", "r²SCAN DFPT permittivity and Born charges with their ground state (22 atoms, 48 k-points, further k-points of its own for the field's response): 3.3 min on 16 vCPUs (Intel Xeon).", "phonopy, phonon spectrum and thermal properties from given force constants (22 atoms): 10 s on 4 vCPUs (AMD EPYC).", "phonopy, phonon density of states from given force constants (22 atoms): 4 s on 4 vCPUs (AMD EPYC).", "phonopy, phonon dispersion from given force constants (22 atoms): 2 s on 4 vCPUs (AMD EPYC).", "Together these used 44 vCPU-hours."]}}